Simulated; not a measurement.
{"formula": "EuAuCd", "space_group": "Pnma", "property": "plasma frequency and Fermi velocity", "method": {"name": "r²SCAN", "program": "The DFT code and BoltzTraP2 26.3.1", "known_error": "In our tests on 28 metals, its plasma frequencies missed the measured ones by 13% in the median and were mostly too high, most of all in the magnets Fe and FeSn, at 1.7 and 2.6 times the measured."}, "notes": ["The sums over the Fermi surface are at 300 K, without spin–orbit coupling. The plasma frequency is Drude's, unscreened. All electrons are taken to have one mean free path λ, which isn't calculated. Correlations that make electrons heavier are left out.", "These are the figures of the magnetic order that is given, and can change much with that order.", "The remaining notes are on the crystal's structure and ground state.", "r²SCAN puts Eu's filled 4f levels too high, which narrows the gap of a compound of divalent Eu or closes it, and its volume can be 5% too small.", "r²SCAN can choose the wrong magnetic order in a metal."], "caution": "Some of these results are doubtful; see the notes after them.", "structure": {"cell": {"a": 7.513, "b": 4.481, "c": 8.839}, "sites": [["Eu", "4c", 0.0408, 0.25, 0.1832], ["Au", "4c", 0.2554, 0.25, 0.8741], ["Cd", "4c", 0.1425, 0.25, 0.5604]], "relaxed_in": "r²SCAN", "starting_structure": "a measured one from the Crystallography Open Database"}, "values": {"plasma_frequency_eV": 2.47, "rms_fermi_velocity_1e5_m_per_s": 2.84, "resistivity_times_mean_free_path_1e-16_ohm_m2": 25.5, "lowest_plasma_frequency_eV": 2.16, "highest_plasma_frequency_eV": 2.74, "resistivity_times_mean_free_path_along_best_axis_1e-16_ohm_m2": 22.7, "resistivity_times_mean_free_path_along_worst_axis_1e-16_ohm_m2": 32.2}, "ground_state": {"method": "r²SCAN", "program": "dft", "energy_above_hull_meV_per_atom": 0, "magnetic_order": "antiferromagnetic"}, "notes_on_the_results": {"notes": ["The plasma frequency is 2.74 eV along a, 2.47 along b and 2.16 along c, with a root mean square of 2.47. On their own k-mesh, these sums have 0.72 states per eV and atom at the Fermi level.", "The resistivity times λ is 22.7 × 10⁻¹⁶ Ω m² along a, 23.4 along b and 32.2 along c, with a harmonic mean of 25.5.", "A check of the slopes at some points suggests that the interpolation makes the plasma frequency about 4% too low.", "The remaining notes are on the crystal's structure and ground state.", "Spin–orbit coupling takes the ground state's density of states at the Fermi level from 0.70 to 0.87 per eV per atom. So large a change may come from a sharp peak, and is then unreliable."]}, "run_times": {"this_property": ["r²SCAN single point with band energies, 44 runs (24 atoms, 160 k-points, spin-polarised): from 1.7 min (bands at 46 k-points) to 4.3 min (bands at 276 k-points) on 16 vCPUs (AMD EPYC), summing to 2.5 h.", "BoltzTraP2, band interpolation and Boltzmann transport, 5 runs (24 atoms, 70 bands): from 6 s (46 irreducible k-points) to 38 s (2,032 irreducible k-points) on 4 vCPUs (AMD EPYC), summing to 75 s.", "BoltzTraP2, band interpolation and Boltzmann transport (24 atoms, 70 bands, 5,511 irreducible k-points): 2.2 min on 32 vCPUs (AMD EPYC).", "Together these used 41 vCPU-hours."]}}